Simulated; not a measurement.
{"formula": "HgCd3Se4", "space_group": "P-43m", "property": "surface energy and band edges", "of": {"face": "(1 0 0)", "terminations": ["Hg (out of HgCd), with 2 Se at 1.54 Å beneath it as cut", "Cd (out of HgCd), with 2 Se at 1.54 Å beneath it as cut"]}, "method": {"name": "r²SCAN+rVV10 on a slab, with HSE06 for the band edges that are marked so", "program": "dft", "known_error": "In our tests on ten faces, ionisation energies were on average 0.4 eV off in HSE06 and 0.8 in r²SCAN, and up to 1.1 and 1.7 too low (MgO), and seven faces' affinities 0.3 and 0.4 eV off on average, and up to 0.9 and 1.2; the surface energy is untested."}, "notes": ["The cut shares one plane's atoms unevenly between the two sides, and a face that ends in a whole plane can have very different values.", "The cut breaks 5.4 Cd–Se (2.64 Å) and 5.4 Hg–Se (2.66 Å) bonds per nm², for the two new faces together.", "The slab's two sides differ, so its energy and stress are their means, and any pair of numbers is in the order of the terminations.", "The slab is bare and stoichiometric. A learned potential (PET-OMat) chose its cut and starting positions, from which r²SCAN+rVV10 relaxed it, with its middle held. A reconstruction may have been missed.", "The remaining notes are on the crystal's structure and ground state.", "Without spin–orbit coupling, a narrow gap in r²SCAN+rVV10 of a compound of Sb, Te, Hg or Tl can be too wide as well as too narrow.", "With spin–orbit coupling a gap in r²SCAN+rVV10 is usually too narrow, so it needn't be nearer the real one than the gap without."], "caution": "Some of these results are doubtful; see the notes after them.", "structure": {"cell": {"a": 6.112}, "sites": [["Hg", "1a", 0, 0, 0], ["Cd", "3c", 0, 0.5, 0.5], ["Se", "4e", 0.2516, 0.2516, 0.2516]], "relaxed_in": "r²SCAN+rVV10", "starting_structure": "a calculated one from the Alexandria database", "slab": {"atoms": 32, "thickness_A": 24.4, "surface_cell": {"a": 6.11, "b": 6.11, "gamma": 90.0}}}, "values": {"mean_surface_energy_J_per_m2": 0.42, "ionisation_energy_eV": [5.69, 5.56], "electron_affinity_eV": [5.13, 4.99], "ionisation_energy_hse06_eV": [5.96, 5.82], "electron_affinity_hse06_eV": [4.89, 4.75], "mean_tensile_surface_stress_averaged_over_directions_N_per_m": 0.2, "outer_atoms_move_out_from_slab_middle_A": [{"Hg": -1.31}, {"Cd": -1.35}]}, "ground_state": {"method": "r²SCAN+rVV10", "program": "dft", "energy_above_hull_meV_per_atom": 9, "magnetic_order": "none"}, "notes_on_the_results": {"notes": ["Relaxing moves Cd atoms by up to 1.4 Å, so the values are of a face that has rearranged, and may no longer end as it was cut.", "The values leave out spin–orbit coupling, which takes the crystal's gap from 0.56 to 0.45 eV, and can move both band edges."]}, "run_times": {"this_property": ["The learned potential PET-OMat, first guess at the structure, which DFT may not use (8 atoms): 12 s on 4 vCPUs (Intel Xeon).", "The learned potential PET-OMat, screening and relaxations of candidate slabs, 4 runs (at most 128 atoms): from 32 s (1 face) to 2.4 min (9 faces) on 16 vCPUs, summing to 5.6 min.", "r²SCAN+rVV10 single point, 12 runs: from 28 s (32 atoms, 25 k-points, cell with vacuum) to 7.6 min (128 atoms, 21 k-points, cell with vacuum) on 16 vCPUs (AMD EPYC), summing to 30 min.", "r²SCAN+rVV10 single point, 9 runs: from 10 s (8 atoms, 160 k-points) to 4.2 min (8 atoms, 1,092 k-points) on 4 vCPUs, summing to 12 min.", "r²SCAN+rVV10 relaxation in a fixed cell, 4 runs (cell with vacuum): from 44 s (24 atoms, 12 k-points, 4 steps) to 2.7 min (48 atoms, 8 k-points, 6 steps) on 16 vCPUs (AMD EPYC), summing to 5.6 min.", "r²SCAN+rVV10 relaxation in a fixed cell (24 atoms, 16 k-points, cell with vacuum, 5 steps): 5 s on one H100 GPU.", "r²SCAN+rVV10 single point with band energies, 2 runs (cell with vacuum): 47 s (32 atoms, 25 k-points, bands at 13 k-points) and 97 s (40 atoms, 20 k-points, bands at 16 k-points) on 16 vCPUs (AMD EPYC).", "r²SCAN+rVV10 single point with band energies (8 atoms, 5×5×5 k-mesh, bands at 1 k-point): 9 s on 4 vCPUs (AMD EPYC).", "HSE06 single point (8 atoms, 5×5×5 k-mesh): 29 s on 16 vCPUs (Intel Xeon).", "HSE06 single point, 2 runs (24 atoms, cell with vacuum): 9.8 min (6 k-points) and 10 min (9 k-points) on 16 vCPUs (AMD EPYC).", "Together these used 18 vCPU-hours and 5 s of an H100.", "These runs were for 5 cuts of its faces together."]}}